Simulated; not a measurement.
{"formula": "Ge2Sb2Te5", "space_group": "Cm", "property": "band gap", "method": {"name": "HSE06, without phonons or spin–orbit coupling, but for the values that name the coupling", "program": "dft", "known_error": "In our tests HSE06 closed several narrow gaps, of up to 0.3 eV, and an optical one of 0.75 eV. A zero can also be false where the real crystal has a lower symmetry."}, "notes": ["The calculation keeps the crystal's symmetry, so it could miss a gap that needs orbitals or charges to order, or atoms to pair."], "caution": "The crystal's structure or ground state is in some doubt; see the notes after the results.", "structure": {"cell": {"a": 13.703, "b": 6.035, "c": 9.691, "beta": 136.11}, "sites": [["Ge", "2a", 0, 0, 0], ["Ge", "2a", 0.208, 0, 0.8004], ["Sb", "2a", 0.3817, 0, 0.5731], ["Sb", "2a", 0.5973, 0, 0.4206], ["Te", "2a", 0.079, 0, 0.4054], ["Te", "2a", 0.2747, 0, 0.1896], ["Te", "2a", 0.4848, 0, 0.0058], ["Te", "2a", 0.6879, 0, 0.8102], ["Te", "2a", 0.891, 0, 0.6189]], "relaxed_in": "r²SCAN+rVV10", "starting_structure": "a calculated one from the Materials Project"}, "values": {"band_gap_eV": 0.0, "band_gap_with_spin_orbit_eV": 0.0}, "measured": ["Measured on Ge2Sb2Te5 (phase not stated): optical gap 0.5 eV (polycrystal, optical absorption).", "Measured on Ge2Sb2Te5 (amorphous): optical gap 0.7 eV (approximate).", "Measured on Ge2Sb2Te5 (hexagonal): optical gap 0.5 eV (degenerate p-type, Burstein-Moss shifted)."], "ground_state": {"method": "r²SCAN+rVV10", "program": "dft", "energy_above_hull_meV_per_atom": 58, "band_gap_eV": 0.0, "band_gap_with_spin_orbit_eV": 0.0, "magnetic_order": "none"}, "notes_on_the_results": {"notes": ["The valence and conduction bands overlap, by at least 0.03 eV.", "When HSE06 is made self-consistent with spin–orbit coupling, any gap is still under 0.05 eV.", "The remaining notes are on the crystal's structure and ground state.", "Another structure of this formula, one from the Materials Project in space group P-3m1, whose strongest bonds, judged by their lengths, form layers, lies 35 meV per atom below the crystal.", "The ground state's bands, in r²SCAN+rVV10, touch or overlap only slightly, and that functional can close a real gap."]}, "run_times": {"this_property": ["HSE06 single point with band energies (9 atoms, 75 k-points, bands at 10 k-points): 55 s on 16 vCPUs (AMD EPYC).", "HSE06+SOC single point with band energies (9 atoms, 75 k-points, bands at 3 k-points): 5.7 min on 32 vCPUs (AMD EPYC).", "Together these used 3.3 vCPU-hours."]}}